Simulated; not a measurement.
{"formula": "AlSiSe", "space_group": "R-3m", "property": "spin–orbit splittings at the band edges", "method": {"name": "r²SCAN with spin–orbit coupling", "program": "dft", "known_error": "In our tests on 11 semiconductors with no atom heavier than tellurium, r²SCAN's split-off energies were typically 5% under the measured ones (in Carrier and Wei, arXiv:cond-mat/0403409), while its gaps are usually too narrow, and its spin splittings have had only one test against measurement (Sakano et al., arXiv:1205.3005)."}, "notes": ["The bands, and so the gap, were made self-consistent with spin–orbit coupling, with no atom moved.", "The crystal has an inversion, which with time reversal keeps every level twofold, so no band's spins are split.", "Coordinates of k are in the reciprocal axes of the conventional cell.", "The remaining notes are on the crystal's structure and ground state.", "The gap in r²SCAN+rVV10 is typically 20 to 30% too narrow, by our tests."], "values": {"r²SCAN_gap_without_the_coupling_eV": 1.43, "r²SCAN_gap_with_the_coupling_eV": 1.42, "valence_top_at": "zone-boundary point k = (0, 0, 1.5)", "conduction_bottom_at": "near k = (0, 0.49, 1.08)", "valence_spin_splitting_meV": 0, "valence_spin_splitting_coefficient_α_eV_Å": 0, "conduction_spin_splitting_meV": 0, "conduction_spin_splitting_coefficient_α_eV_Å": 0}, "structure": {"cell": {"a": 3.802, "c": 33.659}, "sites": [["Al", "6c", 0, 0, 0.2508], ["Si", "6c", 0, 0, 0.1787], ["Se", "6c", 0, 0, 0.3831]], "relaxed_in": "r²SCAN+rVV10", "starting_structure": "a calculated one, made by putting other elements into a structure from the Materials Project or the Crystallography Open Database and relaxing it with the learned potential PET-OMat"}, "ground_state": {"method": "r²SCAN+rVV10", "program": "dft", "energy_above_hull_meV_per_atom": 0, "magnetic_order": "none"}, "notes_on_the_results": {"notes": ["Without the coupling, the valence edge at the zone-boundary point k = (0, 0, 1.5) has three levels within 191 meV. With it, the second pair of levels there lies 184 meV lower than the first, and the third 218 meV lower. The closest fit to one threefold level has a split-off energy of 50 meV. That doesn't count as a value, since unrelated levels can fit so small an energy by chance.", "Without the coupling, the conduction edge isn't a threefold level that lies clear of the other bands, so it gets no split-off energy."]}, "run_times": {"this_property": ["r²SCAN single point, 2 runs (6 atoms): 5 s (100 k-points) and 7 s (338 k-points) on 4 vCPUs (Intel Xeon).", "r²SCAN single point with band energies, 3 runs (6 atoms, 100 k-points): from 5 s (bands at 11 k-points) to 7 s (bands at 60 k-points) on 4 vCPUs (AMD EPYC), summing to 18 s.", "r²SCAN+SOC single point with band energies (6 atoms, 100 k-points, with a search for the band edges over many further k-points): 8 s on 16 vCPUs (AMD EPYC).", "Together these used 4.1 vCPU-minutes."]}}